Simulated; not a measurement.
{"formula": "La4Ga3", "space_group": "R-3m", "property": "orbital make-up of the electronic states", "method": {"name": "r²SCAN, with Löwdin's projections of the states", "program": "our DFT code", "known_error": "In our tests on 61 crystals, our DFT code and VASP agreed within 0.05 eV on a centre and 1 point on a share nine times in ten, but another choice of orbitals often changes a share by 10 to 60% of itself, and typically moves a centre by 0.1 eV, or by 0.3 for an early metal's d and 0.7 for a metal's p."}, "notes": ["Our DFT code projects the states on free atoms' orbitals, made orthogonal by Löwdin's method, and our own script averages over energy, so counts and shares are approximate.", "A shell's centre is the mean energy of the middle 80% of its filled states, over all its element's atoms, and its marks are the means around their 10% and 90% points. Its count includes its share of the bonds, so a formally empty shell has one too.", "Energies are from the Fermi level, and states are counted down to −12 eV, or −17 for La 5d, Ga 4s and Ga 4p. A shell may have gaps between its marks, so its centre is a mean and needn't be a level. Weight in a distant band can pull a mark far out, and the centre too.", "Densities of states are of both spins, and are converged to about 5%, except beside narrow peaks and in dips. Those at the Fermi level are averaged over about 0.1 eV, so beside a steep edge they take in its tail.", "The rest of the states lies in shells that aren't named, such as most elements' outer s, or in no orbital, as between the atoms. Most metals' empty p shells aren't projected on, so their neighbours' counts and shares take in part of that weight.", "The d shell of La is wide enough to take in part of the neighbours' states, so its weight in the filled states and at the Fermi level can be too high.", "The f shell of La is empty in the free atom, so its count is mixed in from other states, and its weight in the filled states and at the Fermi level depends much on the projection."], "values": {"filled_shells": {"La 5d": {"electrons_per_atom": 2.2, "centre_eV": -1.54, "lower_mark_eV": -5.5, "upper_mark_eV": -0.2}, "La 4f": {"electrons_per_atom": 0.1, "centre_eV": -0.92, "lower_mark_eV": -3.4, "upper_mark_eV": -0.1}, "Ga 4s": {"electrons_per_atom": 1.2, "centre_eV": -5.84, "lower_mark_eV": -6.5, "upper_mark_eV": -4.5}, "Ga 4p": {"electrons_per_atom": 2.0, "centre_eV": -1.35, "lower_mark_eV": -2.8, "upper_mark_eV": -0.3}}, "states_at_the_fermi_level_per_eV_per_atom": 1.13, "mean_states_per_eV_per_atom_in_ranges_from_the_fermi_level": {"−1.5 to 0 eV": 0.93, "−0.3 to 0 eV": 1.08, "0 to 0.3 eV": 0.91, "0 to 1.5 eV": 1.09}, "shares_at_the_fermi_level_percent": {"La 5d": 57, "Ga 4p": 29, "La 4f": 7, "Ga 4s": 1, "the rest": 5}, "states_at_the_fermi_level_per_eV_per_atom_of_its_element": {"La 5d": 1.13, "La 4f": 0.13, "Ga 4s": 0.027, "Ga 4p": 0.78}}, "structure": {"cell": {"a": 5.286, "c": 25.664}, "sites": [["La", "6c", 0, 0, 0.1265], ["La", "6c", 0, 0, 0.3785], ["Ga", "3a", 0, 0, 0], ["Ga", "6c", 0, 0, 0.2485]], "relaxed_in": "r²SCAN", "starting_structure": "a calculated one from the Alexandria database"}, "ground_state": {"method": "r²SCAN", "program": "our DFT code", "energy_above_hull_meV_per_atom": 111, "magnetic_order": "none"}, "notes_on_the_results": {"notes": ["Within 1.5 eV of the Fermi level the density of states, per eV and atom and averaged over about 0.1 eV, is highest (1.91) at +1.10 eV. Within 1.5 eV of the Fermi level it is lowest (0.58) at +0.60 eV."]}, "run_times": {"this_property": ["Our DFT code, r²SCAN single point with density of states (7 atoms, 8×8×8 k-mesh, 15×15×15 k-mesh for the density of states): 37 s on 16 vCPUs (Intel Xeon)."]}}